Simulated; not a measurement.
{"formula": "NaGe3SbTe5", "space_group": "R3m", "property": "effective masses", "method": {"name": "r²SCAN+rVV10 without spin–orbit coupling or phonons, as the bare bands' conductivity masses, averaged over each edge's carriers at 300 K", "program": "The DFT code and BoltzTraP2 26.3.1", "known_error": "In our tests against HSE06 with spin–orbit coupling, r²SCAN's mean masses were 8% off for the electrons of 12 semiconductors and 13% off for the holes of nine, which were mostly too light."}, "notes": ["A carrier's mass is the harmonic mean over directions.", "The distance to the next band is the least at one k-point, among the states within 0.1 eV of the edge.", "Spin–orbit coupling on its heavy atoms can change the masses markedly.", "Coordinates of k are in the reciprocal axes of the conventional cell.", "The remaining notes are on the crystal's structure and ground state.", "Without spin–orbit coupling, a narrow gap in r²SCAN+rVV10 of a compound of Sb, Te, Hg or Tl can be too wide as well as too narrow.", "With spin–orbit coupling a gap in r²SCAN+rVV10 is usually too narrow, so it needn't be nearer the real one than the gap without."], "structure": {"cell": {"a": 4.247, "c": 54.648}, "sites": [["Na", "3a", 0, 0, 0], ["Ge", "3a", 0, 0, 0.1933], ["Ge", "3a", 0, 0, 0.3989], ["Ge", "3a", 0, 0, 0.796], ["Sb", "3a", 0, 0, 0.596], ["Te", "3a", 0, 0, 0.1024], ["Te", "3a", 0, 0, 0.2965], ["Te", "3a", 0, 0, 0.4994], ["Te", "3a", 0, 0, 0.7054], ["Te", "3a", 0, 0, 0.8962]], "relaxed_in": "r²SCAN+rVV10", "starting_structure": "a calculated one, made by putting other elements into a structure from the Materials Project or the Crystallography Open Database and relaxing it with the learned potential PET-OMat"}, "values": {"electron_mass_mₑ": 0.48, "electron_masses_by_direction_mₑ": {"in the ab plane": 0.33, "along c": 4.5}, "electron_density_of_states_mass_mₑ": 1.8, "effective_density_of_conduction_states_at_300_K_per_cm3": 6.1e+19, "conduction_bottom_at": "near k = (0.04, 0.01, 1.02)", "distance_to_the_next_conduction_band_eV": 0.0, "hole_mass_mₑ": 0.44, "hole_masses_by_direction_mₑ": {"in the ab plane": 0.37, "along c": 0.74}, "hole_density_of_states_mass_mₑ": 1.5, "effective_density_of_valence_states_at_300_K_per_cm3": 4.6e+19, "valence_top_at": "near k = (0, 0.14, 0.45)", "distance_to_the_next_valence_band_eV": 0.06}, "ground_state": {"method": "r²SCAN+rVV10", "program": "dft", "energy_above_hull_meV_per_atom": 30, "magnetic_order": "none"}, "run_times": {"this_property": ["r²SCAN+rVV10 single point with band energies, 2 runs (10 atoms, 100 k-points): 7 s (bands at 2 k-points) and 13 s (bands at 28 k-points) on 4 vCPUs (AMD EPYC).", "r²SCAN+rVV10 single point with band energies, 5 runs (10 atoms, 100 k-points): from 18 s (bands at 262 k-points) to 75 s (bands at 320 k-points) on 16 vCPUs, summing to 3.6 min.", "BoltzTraP2, band interpolation and Boltzmann transport (10 atoms, 7 bands, 671 irreducible k-points): 22 s on 4 vCPUs (AMD EPYC).", "Together these used 60 vCPU-minutes."]}}